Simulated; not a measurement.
{"formula": "LaNpO4(OH)2", "space_group": "P-1", "property": "refractive index and optical absorption", "method": {"name": "r²SCAN by independent particles, moved to HSE06's gap, without excitons, local fields, phonons or spin–orbit coupling", "program": "dft", "known_error": "In our tests on 54 crystals with direct gaps over 1.2 eV, it missed the refractive index measured below the gap by 3% on average, while Abbe numbers were about a quarter too high, and absorption near the edge was often only half the measured."}, "notes": ["The onsets share the error of HSE06's gap. In our three tests on gaps that end in an empty f level, HSE06 without spin–orbit coupling lay 0 to 1.1 eV above the measured optical gap.", "The remaining notes are on the crystal's structure and ground state.", "Where empty 5f levels set the gap, that in r²SCAN can be far narrower than a hybrid functional's, and we haven't tested it against measurement.", "With spin–orbit coupling a gap in r²SCAN is usually too narrow, so it needn't be nearer the real one than the gap without."], "caution": "Some of these results are doubtful; see the notes after them.", "values": {"refractive_index_at_long_wavelengths": 1.96, "electronic_permittivity": 3.85, "refractive_index_at_589_nm": 2.02, "refractive_index_at_589_nm_by_polarisation": {"at 61° from c": 1.82, "at 27° from a": 2.09, "at 52° from c": 2.12}, "birefringence_at_long_wavelengths": 0.272, "birefringence_at_589_nm": 0.295, "abbe_number": 23, "onset_of_direct_absorption_at_1_per_μm_eV": 3.48, "onset_above_band_gap_eV": 0.23, "onset_of_direct_absorption_at_10_per_μm_eV": 4.34, "direct_absorption_at_589_nm_per_μm": 0, "efficiency_of_an_ideal_solar_cell_0.5_μm_thick_by_direct_absorption_percent": 1.2}, "structure": {"cell": {"a": 5.153, "b": 5.29, "c": 6.168, "alpha": 64.35, "beta": 68.65, "gamma": 63.91}, "sites": [["La", "1a", 0, 0, 0], ["Np", "1h", 0.5, 0.5, 0.5], ["O", "2i", 0.0779, 0.739, 0.7343], ["O", "2i", 0.2811, 0.5484, 0.2866], ["O", "2i", 0.4304, 0.1372, 0.7164], ["H", "2i", 0.0978, 0.2531, 0.2964]], "relaxed_in": "r²SCAN", "starting_structure": "a calculated one from the Alexandria database"}, "ground_state": {"method": "r²SCAN", "program": "dft", "energy_above_hull_meV_per_atom": 50, "magnetic_order": "none"}, "notes_on_the_results": {"notes": ["Every transition is moved up by 1.81 eV, which makes the least direct gap 3.30 eV, as in HSE06. The band gap in HSE06 is 3.25 eV, and without phonons nothing is absorbed between the two.", "The transition across r²SCAN's least direct gap, at Γ, is forbidden or nearly so: its Kane energy 2|p|²/m is under 0.01 eV. No transition at that point up to 3.0 eV higher has a mean Kane energy of 1 eV.", "Some polarisation reaches 1 per μm at 3.38 eV, and at 4.13 eV all of them do, a spread of 0.75 eV. The first polarisation lies at 47° from b and the last at 24° from b, 70° apart. In between, the strongest absorption falls back to 1.3 per μm, at 3.79 eV.", "Up to 10 eV, the mean ε₂, smoothed by 0.1 eV, has peaks of 3.7 at 4.7 eV, 4.3 at 7.7 eV and 4.4 at 8.7 eV.", "The shift exceeds the gap that it corrects, so the strength of the absorption near the edge is uncertain. With an empty 5f shell, the real absorption can begin far under HSE06's gap. UO₃'s begins about 1 eV under it (Wei et al., Chem. Sci. 16, 6744, 2025), and uranyl salts absorb from 2.5 eV (Skrodzki et al., Sci. Rep. 8, 11629, 2018), though our HSE06 gives UO₂F₂ a gap of 5.0 eV. If p, d or f levels of Np form a band edge, spin–orbit coupling mixes them, which can brighten a weak or forbidden transition, though not one that parity forbids, and can shrink the spread between polarisations. r²SCAN misplaces the f levels of La and Np, so the transitions from or to them are unreliable.", "Spin–orbit coupling, which is left out, narrows the least direct gap by 0.28 eV, and may move the onsets by as much. A solar cell's efficiency could be far from this one."]}, "run_times": {"this_property": ["HSE06 single point with band energies (10 atoms, 150 k-points, bands at 8 k-points): 2.7 min on 16 vCPUs (Intel Xeon).", "r²SCAN single point with independent-particle optics, 2 runs (10 atoms, 144 k-points): 39 s (1 k-point for the optics, 38 empty bands) and 7.6 min (54 empty bands, k·p interpolation between the k-points) on 4 vCPUs (Intel Xeon).", "Together these used 76 vCPU-minutes."]}}